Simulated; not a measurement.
{"series": "Ru(CH2CHCHCH2)* + O* → Ru(CH2CHCHCH)* + OH*, on the clean faces of conductors", "what_changes": "the face", "about": "These values are gathered from the members' own records, and the series may have further members that aren't given here. A pair of members is compared in the methods that have both. The methods disagree on it if two put it in opposite orders, each by more than any stated margin, and it's otherwise too close to tell if one is within that margin. Signs are counted likewise. A percentage is null where the mean size is within the margin. Agreement between methods doesn't show that they're right.", "quantities": [{"quantity": "the reaction's energy, in eV", "methods_and_checks": ["Plane-wave PAW DFT. rev-vdW-DF2 made the structures and vibrations, from starts that learned potentials proposed, and r²SCAN+rVV10, optB88-vdW and RPBE are single points on those structures. optB88-vdW is close kin to rev-vdW-DF2, so their agreement shows little, and RPBE has no dispersion, so it binds large fragments too weakly. A star marks what is adsorbed. Each fragment is alone in its cell on a clean face, where a film that grows is crowded and rough. Energies are electronic, with no zero-point energy unless they say so. Against 9 binding energies of H, O and small molecules on Ru, Rh and Ir, derived from measurements, the mean absolute error was 0.33 eV (29% of the mean size) in rev-vdW-DF2, 0.49 (43%) in r²SCAN+rVV10, 0.33 (29%) in optB88-vdW and 0.29 (25%) in RPBE. In rev-vdW-DF2, all of them were too strong. RPBE's error is mostly that of NH₃ and two alkanes, which it binds too weakly or not at all. In rev-vdW-DF2, 7 differences between them of over 0.2 eV (0.61 on average) were 25% off, and 100% had the right sign. So rev-vdW-DF2 missed our pass mark (0.2 eV and 25%, with differences under 50% off and 85% right in sign). Trends between faces are barely tested. No measured case had a halogen, a precursor or a large ligand, or was on Mo or a compound. In all 26 whole reactions that were checked against tabulated enthalpies (of metal halides, carbonyls and RuO₄), all four methods put the way from the gaseous precursor to the film too far uphill, by a mean 1.6 to 1.9 eV a molecule (47% to 57% of the mean size). Their spread doesn't show this error, and how it's shared among the steps is unknown."], "members": [{"member": "Ru(0001)", "rev-vdW-DF2": 0.45, "r²SCAN+rVV10": 0.51, "optB88-vdW": 0.47, "RPBE": 0.55}, {"member": "Ru(10-11)", "rev-vdW-DF2": 0.22, "r²SCAN+rVV10": 0.11, "optB88-vdW": 0.36, "RPBE": 0.34}, {"member": "Ru(10-15)", "rev-vdW-DF2": 0.12, "r²SCAN+rVV10": 0.08, "optB88-vdW": 0.16, "RPBE": 0.11}], "agreement": {"margin": 0.05, "all methods but RPBE": {"on_each_member's_sign": {"agree": 3, "disagree": 0}, "on_each_pair's_order": {"agree": 2, "disagree": 0, "too_close_to_tell": 1}}, "all methods": {"on_each_member's_sign": {"agree": 3, "disagree": 0}, "on_each_pair's_order": {"agree": 2, "disagree": 0, "too_close_to_tell": 1}}, "r²SCAN+rVV10 against rev-vdW-DF2": {"on_each_member's_sign": {"agree": 3, "disagree": 0}, "on_each_pair's_order": {"agree": 2, "disagree": 0, "too_close_to_tell": 1}, "mean_difference": -0.03, "mean_absolute_difference_as_percent_of_the_mean_size": 26.6, "mean_absolute_difference_in_changes_between_members_as_percent_of_their_mean_size": 51.5}, "optB88-vdW against rev-vdW-DF2": {"on_each_member's_sign": {"agree": 3, "disagree": 0}, "on_each_pair's_order": {"agree": 3, "disagree": 0}, "mean_difference": 0.0667, "mean_absolute_difference_as_percent_of_the_mean_size": 25.3, "mean_absolute_difference_in_changes_between_members_as_percent_of_their_mean_size": 36.4}, "RPBE against rev-vdW-DF2": {"on_each_member's_sign": {"agree": 3, "disagree": 0}, "on_each_pair's_order": {"agree": 3, "disagree": 0}, "mean_difference": 0.07, "mean_absolute_difference_as_percent_of_the_mean_size": 29.1, "mean_absolute_difference_in_changes_between_members_as_percent_of_their_mean_size": 39.4}}}, {"quantity": "the barrier, as the rise from the reactants to the highest of them, the top and the products, in eV", "methods_and_checks": ["Plane-wave PAW DFT. rev-vdW-DF2 made the structures and vibrations, from starts that learned potentials proposed, and r²SCAN+rVV10, optB88-vdW and RPBE are single points on those structures. optB88-vdW is close kin to rev-vdW-DF2, so their agreement shows little, and RPBE has no dispersion, so it binds large fragments too weakly. A star marks what is adsorbed. Each fragment is alone in its cell on a clean face, where a film that grows is crowded and rough. Energies are electronic, with no zero-point energy unless they say so. Against 15 barriers of small molecules on Ru, Rh, Ir and NiAl, derived from measurements (three are those of functionals that match molecular beams, one of them RPBE), the mean absolute error was 0.41 eV (46% of the mean size) in rev-vdW-DF2, 0.50 (55%) in r²SCAN+rVV10, 0.35 (39%) in optB88-vdW and 0.16 (18%) in RPBE. On average rev-vdW-DF2 put the 7 from the gas 0.56 eV (77%) too low, the 5 splittings on the surface 0.29 eV (31%) too low and the 3 recombinations 0.28 eV (22%) too high. In rev-vdW-DF2, 29 differences between them of over 0.2 eV (0.87 on average) were 58% off, and 86% had the right sign. So rev-vdW-DF2 missed our pass mark (0.2 eV and 25%, with differences under 50% off and 85% right in sign). RPBE met it. Trends between faces are barely tested. No measured case had a halogen, a precursor or a large ligand, or was on Mo or a silicide. In all 26 whole reactions that were checked against tabulated enthalpies (of metal halides, carbonyls and RuO₄), all four methods put the way from the gaseous precursor to the film too far uphill, by a mean 1.6 to 1.9 eV a molecule (47% to 57% of the mean size). Their spread doesn't show this error, and how it's shared among the steps is unknown."], "members": [{"member": "Ru(0001)", "rev-vdW-DF2": 1.51, "r²SCAN+rVV10": 1.64, "optB88-vdW": 1.54, "RPBE": 1.51}, {"member": "Ru(10-11)", "rev-vdW-DF2": 1.37, "r²SCAN+rVV10": 1.44, "optB88-vdW": 1.45, "RPBE": 1.45}, {"member": "Ru(10-15)", "rev-vdW-DF2": 1.88, "r²SCAN+rVV10": 2.03, "optB88-vdW": 1.88, "RPBE": 1.8}], "agreement": {"margin": 0.05, "all methods but RPBE": {"on_each_member's_sign": {"agree": 3, "disagree": 0}, "on_each_pair's_order": {"agree": 3, "disagree": 0}}, "all methods": {"on_each_member's_sign": {"agree": 3, "disagree": 0}, "on_each_pair's_order": {"agree": 3, "disagree": 0}}, "r²SCAN+rVV10 against rev-vdW-DF2": {"on_each_member's_sign": {"agree": 3, "disagree": 0}, "on_each_pair's_order": {"agree": 3, "disagree": 0}, "mean_difference": 0.117, "mean_absolute_difference_as_percent_of_the_mean_size": 7.4, "mean_absolute_difference_in_changes_between_members_as_percent_of_their_mean_size": 15.7}, "optB88-vdW against rev-vdW-DF2": {"on_each_member's_sign": {"agree": 3, "disagree": 0}, "on_each_pair's_order": {"agree": 3, "disagree": 0}, "mean_difference": 0.0367, "mean_absolute_difference_as_percent_of_the_mean_size": 2.3, "mean_absolute_difference_in_changes_between_members_as_percent_of_their_mean_size": 15.7}, "RPBE against rev-vdW-DF2": {"on_each_member's_sign": {"agree": 3, "disagree": 0}, "on_each_pair's_order": {"agree": 3, "disagree": 0}, "mean_difference": 0.0, "mean_absolute_difference_as_percent_of_the_mean_size": 3.4, "mean_absolute_difference_in_changes_between_members_as_percent_of_their_mean_size": 31.4}}}]}